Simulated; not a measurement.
{"molecule": "AlCpCl", "what": "The cross section and rate for the ionisation of chloro(cyclopentadienyl)aluminium by electrons, with its polarisability, in the gas", "formula": "C5H5AlCl", "ligands": {"Cp": "cyclopentadienyl"}, "about": "Each species is calculated as one molecule in vacuum, in its lowest form found. Molecules are chosen to fill series, and some have never been made.", "series": ["The ions of MCpCl, in the gas", "The ions of AlClX, in the gas", "The ions of AlCpX, in the gas", "The ions of AlCpClₙ, in the gas"], "method": {"structure": "The lowest form found of the neutral, a doublet, from starts that the learned potential OrbMol-v2 proposed. It was relaxed in ωB97X-D3(BJ), in PySCF.", "cross_section": "The binary-encounter-Bethe (BEB) model of Kim and Rudd (Phys. Rev. A 50, 3954), a formula with no fitted constant, on the binding and kinetic energies of Hartree–Fock orbitals from PySCF 2.15.1. Those are in def2-TZVP. The level with the largest share (94%) of the orbital that ωB97X-D3(BJ)'s ion lacks is moved to ωB97M-V's vertical ionisation energy, as is any that lies above that, and the others keep Hartree–Fock's energies, which are often too deep. The rates depend strongly on those levels, so they're rougher than the peak. It's the total over all the ions that a collision gives, but leaves out excitation followed by autoionisation. Orbitals of like energies are listed together. Atoms beyond Ne have that basis uncontracted, and SBKJC core potentials, after Huo and Kim (Chem. Phys. Lett. 319, 576). Ionisation from those cores is left out.", "on_G₀W₀'s_levels": "The same sum, on ωB97X-D3(BJ)'s orbitals in that basis, with their binding energies from PySCF's G₀W₀ (density-fitted, by analytic continuation), and with no level moved. Each estimates a band of the photoelectron spectrum, without spin–orbit coupling, though beyond about 20 eV a real band often breaks up into satellites. Levels that DFT puts deeper than 40 eV only keep DFT's energies, and are marked so. A level's make-up is Löwdin's, in the free atoms' orbitals. Each spin has levels of its own, which only roughly stand for the ion's multiplets.", "dipole_and_polarisability": "ωB97M-V without its VV10 term, in PySCF, with all electrons in x2c-TZVPPall and diffuse functions. The polarisability is the electronic part alone, from the dipole in small static fields."}, "checks_against_measurements": ["On 13 measured peak cross sections of main-group molecules (etchants, CO2 and halides of Si, Ga, Ge and Sn), BEB on Hartree–Fock's levels is off by a mean of 1.54 Å² (20.6%), and it misses the limits that were set beforehand (20% in values, 50% in their differences, and 85% of those with the right sign). Its mean signed error is -9.8%, and its largest is 3.71 Å². Its differences between related molecules are 38% off, and 10 of the 11 that are clearly not zero have the right sign. On those 13, BEB on G₀W₀'s levels is off by 22.7%, and misses the limits too. On 7 more (alcohols, oxides of nitrogen and C2H2), which are too few to judge, the two are off by 12.5% and 20.6%, or 16.1% and 19.5% with a rough value for SiMe4.", "The rates, and the cross sections away from the peak, aren't checked.", "On 240 measured photoelectron bands up to 20 eV, of 50 small closed-shell molecules with no metal (matched in order), G₀W₀ is off by a mean of 0.24 eV (1.6%) and at most 1.0 eV, which passes the limit of 3% that was set beforehand. On 58 measured first bands of closed shells, many with heavy atoms, G₀W₀ is off by a mean of 0.15 eV (1.3%) and at most 0.5 eV, which passes the limit of 3% that was set beforehand. Radicals' aren't checked.", "On 16 measured polarisabilities (of hydrides, halides, three metallocenes and OsO4), ωB97M-V is off by a mean of 0.31 Å³ (3.6%), which passes the limit of 6% that was set beforehand, as do its trends. It had no case like this one, so this counts as unchecked."], "vertical_ionisation_energy_eV": {"ωB97M-V": 7.02, "PBE0-D3(BJ)": 7.18, "r²SCAN-D4": 7.22, "B2GP-PLYP-D3(BJ)": 7.08, "CCSD(T)": 7.09}, "Hartree–Fock_orbitals_[binding_eV,kinetic_eV,electrons]": [[7.6, 17.2, 1, "moved to the ionisation energy"], [9.5, 28.4, 1], [9.9, 26.9, 3], [11.9, 21.6, 3], [12.1, 21.3, 1], [13.2, 21.6, 1], [13.9, 21.8, 1], [15.1, 36.9, 4], [15.8, 34.4, 4], [16.5, 21.5, 1], [16.9, 19.7, 1], [20.1, 26.1, 2], [20.9, 36.0, 4], [27.0, 41.1, 4], [28.3, 14.4, 2], [33.0, 36.9, 2], [306.4, 435.9, 10]], "BEB_cross_section_Å²": {"8 eV": 0.222, "10 eV": 0.718, "12 eV": 1.71, "15 eV": 3.68, "20 eV": 7.25, "30 eV": 12.3, "50 eV": 16.1, "70 eV": 16.7, "100 eV": 16.0, "200 eV": 12.3, "500 eV": 7.09, "1000 eV": 4.26}, "its_peak": {"eV": 68, "Å²": 16.7}, "BEB_rate_coefficient_for_Maxwellian_electrons_m³_per_s": {"kT = 2 eV": {"value": 1e-15, "with_the_methods'_highest_and_lowest_ionisation_energies": [9.4e-16, 1e-15]}, "kT = 3 eV": {"value": 5.8e-15, "with_the_methods'_highest_and_lowest_ionisation_energies": [5.5e-15, 5.8e-15]}, "kT = 5 eV": {"value": 2.9e-14, "with_the_methods'_highest_and_lowest_ionisation_energies": [2.9e-14, 2.9e-14]}, "kT = 10 eV": {"value": 1.3e-13, "with_the_methods'_highest_and_lowest_ionisation_energies": [1.3e-13, 1.3e-13]}}, "on_G₀W₀'s_levels": {"G₀W₀_levels_[binding_eV,kinetic_eV,electrons,make-up]": [[7.3, 17.3, 1, "49% Al 3s, 22% Al 3p"], [9.5, 29.8, 1, "80% C 2p"], [9.8, 28.9, 3, "79% C 2p"], [11.4, 21.7, 4, "81% Cl 3p"], [12.6, 21.7, 1, "75% Cl 3p"], [13.0, 21.9, 1, "74% Cl 3p"], [13.8, 37.4, 4, "78% C 2p"], [14.5, 35.3, 4, "71% C 2p, 26% H 1s"], [15.1, 21.2, 2, "76% C 2p"], [18.3, 26.5, 2, "57% C 2p, 29% H 1s"], [18.7, 36.8, 4, "48% C 2p, 25% C 2s"], [23.2, 41.9, 4, "55% C 2s, 30% C 2p"], [24.0, 14.5, 2, "84% Cl 3s"], [27.9, 37.3, 2, "60% C 2s, 26% C 2p"], [280.3, 435.4, 10, "99% C 1s", "DFT's"]], "BEB_cross_section_Å²": {"8 eV": 0.131, "10 eV": 0.618, "12 eV": 1.72, "15 eV": 4.02, "20 eV": 8.18, "30 eV": 13.8, "50 eV": 18.0, "70 eV": 18.5, "100 eV": 17.6, "200 eV": 13.5, "500 eV": 7.71, "1000 eV": 4.62}, "its_peak": {"eV": 66, "Å²": 18.5}, "BEB_rate_coefficient_for_Maxwellian_electrons_m³_per_s": {"kT = 2 eV": 9.7e-16, "kT = 3 eV": 6e-15, "kT = 5 eV": 3.2e-14, "kT = 10 eV": 1.5e-13}, "agreement": "Its first level, at 7.34 eV, is 5% above ωB97M-V's vertical ionisation energy. Its peak is 11% above that on Hartree–Fock's levels, and its rate at kT = 3 eV is 3% above theirs."}, "in_ωB97M-V": {"dipole_moment_D": 3.12, "mean_polarisability_Å³": 14.6}, "atoms_in_ωB97X-D3(BJ)_Å": "Al 0.000 0.000 0.000; C 1.256 -0.479 1.736; C 1.248 0.934 1.616; C -0.065 1.392 1.911; C -0.873 0.270 2.161; C -0.066 -0.896 2.034; H 2.099 -1.127 1.555; H 2.101 1.553 1.375; H -0.398 2.418 1.872; H -1.935 0.282 2.359; H -0.392 -1.917 2.166; Cl 0.934 -1.294 -1.456", "run_times": ["ωB97X-D3(BJ) relaxations of a neutral species, with its vibrations, and its single points in four functionals and with spin–orbit coupling, and its ions at that structure, its Hartree–Fock orbitals and its dipole in small fields, in PySCF (12 atoms): 1,324 s on 8 vCPUs (AMD EPYC).", "ωB97X-D3(BJ) single points of a neutral and its cation, with the neutral's Hartree–Fock orbitals and G0W0 levels, in PySCF (12 atoms): 118 s on 4 vCPUs (Intel Xeon)."]}